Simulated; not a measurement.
{"formula": "LiUCl5", "space_group": "C2/c", "property": "Bader charges", "method": {"name": "r²SCAN+U (U = 1 eV on uranium), with Bader's analysis of the density", "program": "our DFT code", "known_error": "In our tests on over 100 crystals, our DFT code's and VASP's mean charges of an element differed by 0.01 e in the median, and by about 0.3 e at most, in perchlorates, where our DFT code's match a calculation with all the electrons."}, "notes": ["A Bader charge is not an oxidation state: in a salt it's usually smaller, and in an alloy it also counts how the atoms share the space.", "Our own script averages the atoms' charges, and gives any maximum of the density on a bond between two like atoms of a non-metal or metalloid to those atoms.", "The values leave out spin–orbit coupling.", "The remaining notes are on the crystal's structure and ground state.", "The ground state's moments on uranium are the spins alone, without the orbital moments that spin–orbit coupling brings. The real moments on uranium, and their order, may be quite different, or they may vanish.", "In our tests on UO₂, CeO₂ and CeF₃, the gap in r²SCAN+U was about 1 to 3 eV too narrow (against the measured gaps in Chen and Kaltsoyannis, J. Phys. Chem. C 126, 11426, 2022; Lukens et al., Chemical Science, 2023; and Itoh et al., Journal of Luminescence, 2009).", "With spin–orbit coupling a gap in r²SCAN+U is usually too narrow, so it needn't be nearer the real one than the gap without.", "r²SCAN+U can choose the wrong magnetic order, or give one to a crystal that really has none."], "caution": "The crystal's structure or ground state is in some doubt; see the notes after the results.", "structure": {"cell": {"a": 10.385, "b": 9.534, "c": 10.077, "beta": 118.48}, "sites": [["Li", "4e", 0, 0.1429, 0.25], ["U", "4c", 0.25, 0.25, 0], ["Cl", "4e", 0, 0.6675, 0.25], ["Cl", "8f", 0.1244, 0.2995, 0.1647], ["Cl", "8f", 0.1619, -0.0091, 0.9628]], "relaxed_in": "r²SCAN+U (U = 1 eV on uranium)", "starting_structure": "a calculated one from the Alexandria database"}, "values": {"mean_charges_e": {"Li": 0.91, "U": 2.46, "Cl": -0.67}, "mean_basin_volumes_Å3": {"Li": 3.8, "U": 19.1, "Cl": 35.8}}, "ground_state": {"method": "r²SCAN+U", "program": "our DFT code", "energy_above_hull_meV_per_atom": 34, "magnetic_order": "ferromagnetic", "kind_of_order_is_decided_in_this_method": false}, "notes_on_the_results": {"notes": ["The basins leave out 8% of the cell, where the density is under 0.001 electrons per bohr³.", "The remaining notes are on the crystal's structure and ground state.", "The magnetic order is undecided, since the lowest states are too close to rank with confidence."]}, "run_times": {"this_property": ["Our DFT code, r²SCAN+U single point with Bader charges (14 atoms, 96 k-points, spin-polarised): 68 s on 16 vCPUs (Intel Xeon)."]}}